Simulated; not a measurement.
{"step": "SiClOC(CH3)(CHC(CH3)(O))* → acac* + SiCl*", "abbreviations": {"acac": "acetylacetonate, C5H7O2"}, "face": "MnP-type RhSi(011)", "about": "Part of a network of reactions for the thermal atomic layer deposition of RhSi on itself. The slab was cut from the crystal at rev-vdW-DF2's lattice (a = 5.570, b = 3.107, c = 6.393 Å), and is 7.0 Å thick, with its lowest 50% of atoms held and Si outermost. In rev-vdW-DF2 it had the lowest surface energy of 38 endings of 9 low-index faces that aren't polar, each in its smallest cell, at chemical potentials midway between those of the film's equilibria with its two neighbouring solids. In rev-vdW-DF2's tests of this slab with Cl, CO and an adatom, a finer k-mesh than the energies' moved an energy of adsorption by up to 0.02 eV (1.2%), and more held layers by 0.05 eV (3.8%), where the percentages are of those energies' mean size. The film is taken to be this form of the crystal, though it may grow in another, or be amorphous.", "method": "Plane-wave PAW DFT in our DFT code. rev-vdW-DF2 made the structures and vibrations, from starts that learned potentials proposed, and r²SCAN+rVV10, optB88-vdW and RPBE are single points on those structures. optB88-vdW is close kin to rev-vdW-DF2, so their agreement shows little, and RPBE has no dispersion, so it binds large fragments too weakly. A star marks what is adsorbed. Each fragment is alone in its cell on a clean face, where a film that grows is crowded and rough. Energies are electronic, with no zero-point energy unless they say so. The slab is Rh48Si48, with its lowest 48 atoms held, in a cell of 1.58 nm² by 25 Å, with a dipole correction. Its k-mesh is 2×2 shifted for structures and 2×2 shifted for energies, which are extrapolated from a Gaussian smearing of 0.2 eV. Each energy had a search for lower electronic states. rev-vdW-DF2's also tested for a magnet, and the other methods have spin only where it found one. Wavenumbers are with the slab held still, so by the reduced mass the stretch of a bond to one of its atoms is too low, by up to about half where that atom is much the lighter. Reactants and products are each at their lowest found, and apart, from runs that aren't among those timed here. Atoms count as bonded within 1.22 times the sum of their covalent radii plus 0.1 Å, and hollows of different stacking aren't told apart.", "search": "The learned potential PET-MAD began 18 scans and 40 guesses with the bonds half made, and refined the lowest, which it also tried at 24 other places. Another learned potential climbed from 32 copies of the lowest tops. DFT tried 3 of the lowest paths, and a lower one may exist. Moves between sites and conformers are taken to be faster than the step. One calculator jumped between all these structures, which is the likely cause of any warning on its trajectory's energy.", "known_errors": ["Against 15 barriers of small molecules on Ru, Rh, Ir and NiAl, derived from measurements (three are those of functionals that match molecular beams, one of them RPBE), the mean absolute error was 0.41 eV (46% of the mean size) in rev-vdW-DF2, 0.50 (55%) in r²SCAN+rVV10, 0.35 (39%) in optB88-vdW and 0.16 (18%) in RPBE. On average rev-vdW-DF2 put the 7 from the gas 0.56 eV (77%) too low, the 5 splittings on the surface 0.29 eV (31%) too low and the 3 recombinations 0.28 eV (22%) too high. In rev-vdW-DF2, 29 differences between them of over 0.2 eV (0.87 on average) were 58% off, and 86% had the right sign. So rev-vdW-DF2 missed our pass mark (0.2 eV and 25%, with differences under 50% off and 85% right in sign). RPBE met it. Trends between faces are barely tested. No measured case had a halogen, a precursor or a large ligand, or was on Mo or a silicide.", "A random 162 steps were searched again on PET-MAD alone, about three times as hard and from another seed. In rev-vdW-DF2 its top was over 0.1 eV lower (about 14% of a typical barrier) in 24, and that much higher in 11. Only 10 of the lower ones were converged saddles that lead to the products, and those were at most 0.5 eV lower.", "As a test of the program alone, VASP made r²SCAN+rVV10 single points on the same structures for 1099 steps of smaller fragments without spin. Its barriers differed from our DFT code's by a mean 0.004 eV (0.6% of their mean size), and by at most 0.03."], "outcome": "The top is a saddle that was converged on DFT's forces, with a negative curvature along its mode. DFT relaxations from its two sides gave the structures before and after it. Those could stop at 0.05 eV/Å, so either may be a shelf and no true minimum.", "top_above_the_reactants_eV": {"rev-vdW-DF2": 1.35, "r²SCAN+rVV10": 1.56, "optB88-vdW": 1.34, "RPBE": 1.1, "range": "0.46 eV, 34% of their mean size (0.22 eV without RPBE)"}, "reaction_energy_eV": {"rev-vdW-DF2": 0.93, "r²SCAN+rVV10": 1.04, "optB88-vdW": 1.04, "RPBE": 0.89, "range": "0.15 eV, 15% of their mean size (0.11 eV without RPBE)", "signs": "agree"}, "rates": {"about": "By transition-state theory, at kT/h over the highest in free energy of the top and the two sides, with no tunnelling, diffusion or count of equivalent paths. Where two fragments meet, a constant is per site, and is to be multiplied by both coverages. The adsorbate's atoms vibrate harmonically on a rigid slab, with imaginary modes and those under 50 cm⁻¹ raised to that, which understates the entropy of what is loosely bound.", "°C": [200, 300, 400], "forward": {"rev-vdW-DF2_zero_point_change_to_the_top_eV": -0.07, "rev-vdW-DF2_prefactor_over_the_top_at_300_°C_per_s": "2.1e+14", "log10_rate_constant_per_s": {"rev-vdW-DF2": [0.5, 3.0, 4.8], "r²SCAN+rVV10": [-1.6, 1.2, 3.3], "optB88-vdW": [0.7, 3.2, 4.9], "RPBE": [3.2, 5.3, 6.7], "range": [4.8, 4.1, 3.4], "range_without_RPBE": [2.3, 2.0, 1.6]}}, "backward": {"rev-vdW-DF2_zero_point_change_to_the_top_eV": -0.03, "rev-vdW-DF2_prefactor_over_the_top_at_300_°C_per_s": "1.9e+14", "log10_rate_constant_per_s": {"rev-vdW-DF2": [10.0, 10.8, 11.4], "r²SCAN+rVV10": [9.0, 10.0, 10.7], "optB88-vdW": [11.4, 11.9, 12.3], "RPBE": [12.2, 12.7, 13.0], "range": [3.2, 2.7, 2.3], "range_without_RPBE": [2.4, 1.9, 1.6]}}}, "in_rev-vdW-DF2": {"apart": {"SiClOC(CH3)(CHC(CH3)(O))*": "O to 1 Si; C to 1 Si; Si to 2 Rh", "acac*": "O to 1 Si (×2); C to 1 Rh (×2)", "SiCl*": "Si to 3 Rh and 2 Si"}, "along_the_path": {"before": {"eV_against_the_top_on_the_structures_mesh": -0.31, "parting_O14–Si15_Å": 1.71, "bonded": "O to 1 Si; Si to 2 Rh"}, "top": {"eV_against_the_top_on_the_structures_mesh": 0.0, "parting_O14–Si15_Å": 2.27, "bonded": "O to 1 Si (×2); Si to 2 Rh"}, "after": {"eV_against_the_top_on_the_structures_mesh": -0.07, "parting_O14–Si15_Å": 3.06, "bonded": "O to 1 Si (×2); Si to 2 Rh"}}, "at_the_top": {"bonds_to_the_slab_Å": {"O6–Si(s)": [1.73], "O14–Si(s)": [1.84], "Si15–Rh(s)": [2.3, 2.31]}, "own_bonds_Å": {"C1–C5": 1.49, "C5–O6": 1.32, "C5–C7": 1.41, "C7–C9": 1.39, "C9–C10": 1.49, "C9–O14": 1.35, "O14–Si15": 2.27, "Si15–Cl16": 2.08}, "bader_charge_e": -0.47, "bader_charges_e": {"C1": 0.01, "C5": 0.67, "O6": -1.35, "C7": -0.01, "C9": 0.59, "C10": 0.03, "O14": -1.35, "Si15": 1.42, "Cl16": -0.73}, "work_function_eV": {"clean": 4.84, "with_it": 4.09}, "d_band_centre_of_the_bonded_atoms_when_clean_eV": -2.06, "largest_move_of_a_slab_atom_Å": 0.17, "wavenumbers_cm-1": "85i 48 55 65 76 85 100 129 137 153 164 191 204 234 285 328 366 406 470 515 530 590 610 813 871 920 984 994 1001 1014 1144 1229 1300 1325 1342 1349 1403 1407 1421 1438 1519 2887 2914 2961 2964 3046 3047 3082", "structure_Å": "C1 0.00 0.00 2.98; H2 -0.38 0.45 2.04; H3 0.72 0.72 3.40; H4 -0.84 -0.14 3.67; C5 0.69 -1.27 2.64; O6 1.75 -1.16 1.86; C7 0.30 -2.49 3.22; H8 -0.42 -2.39 4.03; C9 0.67 -3.81 2.95; C10 0.28 -4.94 3.83; H11 -0.27 -4.61 4.72; H12 1.18 -5.49 4.15; H13 -0.33 -5.67 3.26; O14 1.35 -4.19 1.85; Si15 3.50 -3.91 1.20; Cl16 4.09 -2.99 2.98; Si(s) 2.01 -0.93 0.16; Si(s) 0.72 -4.25 0.13; Rh(s) 2.69 -3.09 -0.81; Rh(s) 4.68 -5.08 -0.39"}}, "run_times": ["a search for a fragment's poses with the learned potential PET-MAD (112 atoms): 811 s on 16 vCPUs (AMD EPYC).", "a search for a step's saddles with the learned potential PET-MAD (112 atoms): 1,362 s on 16 vCPUs (AMD EPYC).", "rev-vdW-DF2 search for a saddle and its ends in our DFT code, with the learned potential PET-MAD choosing the steps, 2 runs (112 atoms): 677 to 2,928 s each on 16 vCPUs (AMD EPYC, Intel Xeon).", "rev-vdW-DF2 relaxation of a slab in our DFT code (96 atoms): 34 s on 16 vCPUs (AMD EPYC).", "rev-vdW-DF2 single point on a slab in our DFT code, with a search for lower electronic states, 3 runs (96 to 112 atoms): 30 to 945 s each on 16 vCPUs (AMD EPYC).", "r²SCAN+rVV10 single point on a slab in our DFT code, with a search for lower electronic states, 2 runs (96 to 112 atoms): 138 to 375 s each on 16 vCPUs (AMD EPYC, Intel Xeon).", "optB88-vdW single point on a slab in our DFT code, with a search for lower electronic states, 2 runs (96 to 112 atoms): 26 to 41 s each on 16 vCPUs (AMD EPYC).", "RPBE single point on a slab in our DFT code, with a search for lower electronic states, 2 runs (96 to 112 atoms): 19 to 59 s each on 16 vCPUs (AMD EPYC).", "searches for saddles and their ends with a learned potential, and not DFT (112 atoms): 39 s on one shared H100.", "rev-vdW-DF2 force constants of an adsorbate by finite differences in our DFT code, 3 runs (112 atoms): 561 to 808 s each on 16 vCPUs (AMD EPYC)."]}